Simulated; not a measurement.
{"formula": "YMgPd5As2", "space_group": "P4/mmm", "property": "plasma frequency and Fermi velocity", "method": {"name": "r²SCAN", "program": "Our DFT code and BoltzTraP2 26.3.1", "known_error": "In our tests on 28 metals, its plasma frequencies missed the measured ones by 13% in the median and were mostly too high, most of all in the magnets Fe and FeSn, at 1.7 and 2.6 times the measured."}, "notes": ["BoltzTraP2 interpolated the bands from 324 irreducible k-points. The sums over the Fermi surface are at 300 K, without spin–orbit coupling. The plasma frequency is Drude's, unscreened. All electrons are taken to have one mean free path λ, which isn't calculated. Correlations that make electrons heavier are left out."], "structure": {"cell": {"a": 4.189, "c": 8.678}, "sites": [["Y", "1a", 0, 0, 0], ["Mg", "1b", 0, 0, 0.5], ["Pd", "1d", 0.5, 0.5, 0.5], ["Pd", "4i", 0, 0.5, 0.2851], ["As", "2h", 0.5, 0.5, 0.1401]], "relaxed_in": "r²SCAN", "starting_structure": "a calculated one from the Alexandria database"}, "values": {"plasma_frequency_eV": 3.82, "rms_fermi_velocity_1e5_m_per_s": 6.03, "resistivity_times_mean_free_path_1e-16_ohm_m2": 21.5, "lowest_plasma_frequency_eV": 3.23, "highest_plasma_frequency_eV": 4.08, "resistivity_times_mean_free_path_along_best_axis_1e-16_ohm_m2": 19.3, "resistivity_times_mean_free_path_along_worst_axis_1e-16_ohm_m2": 28.0}, "ground_state": {"method": "r²SCAN", "program": "our DFT code", "energy_above_hull_meV_per_atom": 56, "magnetic_order": "none"}, "repeats": [{"of": "a sum over the Fermi surface", "report": ["Fermi surface at 300 K, on the structure that our DFT code relaxed, by BoltzTraP2 on VASP's bands in r²SCAN without spin–orbit coupling.", "The plasma frequency is 4.09 eV in the ab plane and 3.25 along c, with a root mean square of 3.83. The root-mean-square velocity is 6.04 × 10⁵ m/s. On its own k-mesh and at 300 K, this sum has 0.26 states per eV and atom at the Fermi level.", "With one mean free path for all electrons, the resistivity times that path is 19.2 × 10⁻¹⁶ Ω m² in the ab plane and 27.8 along c, with a harmonic mean of 21.4.", "Each run chooses its own uniform k-mesh, which here has 3,584 points, so part of any difference from another run may be the mesh's."], "run_times": {"this_calculation": ["BoltzTraP2, band interpolation and Boltzmann transport, 3 runs (9 atoms, 6 bands): from 6 s (60 irreducible k-points) to 7 s (324 irreducible k-points) on 4 vCPUs (Intel Xeon), summing to 20 s."]}}], "notes_on_the_results": {"notes": ["The plasma frequency is 4.08 eV in the ab plane and 3.23 along c, with a root mean square of 3.82. On their own k-mesh, these sums have 0.26 states per eV and atom at the Fermi level.", "The resistivity times λ is 19.3 × 10⁻¹⁶ Ω m² in the ab plane and 28.0 along c, with a harmonic mean of 21.5."]}, "run_times": {"this_property": ["Our DFT code, r²SCAN single point with band energies, 2 runs (9 atoms, 294 k-points): 38 s (bands at 60 k-points) and 54 s (bands at 135 k-points) on 4 vCPUs (Intel Xeon).", "Our DFT code, r²SCAN single point with band energies, 3 runs (9 atoms, 294 k-points): from 10 s (bands at 324 k-points) to 39 s (bands at 320 k-points) on 16 vCPUs (Intel Xeon), summing to 80 s.", "BoltzTraP2, band interpolation and Boltzmann transport, 3 runs (9 atoms, 6 bands): from 6 s (60 irreducible k-points) to 9 s (324 irreducible k-points) on 4 vCPUs (Intel Xeon), summing to 22 s.", "Together these used 29 vCPU-minutes."]}}